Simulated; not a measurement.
{"material": "amorphous Hf₀.₅Si₀.₅O₁.₄₅N₀.₃₆ on 4H-SiC", "family": "amorphous insulators on GaN and silicon carbide", "design": {"channel": "4H-SiC", "host": "Si", "guest": "Hf", "share": 0.5, "nitrogen": 0.2}, "what": "one periodic stack of amorphous Hf₀.₅Si₀.₅O₁.₄₅N₀.₃₆ and 4H-SiC(0001), with two interfaces", "formula": "Hf19C120H24N16O64Si139", "method": "Quenched from the melt with the learned potential PET-MAD, and partly relaxed in r²SCAN with the channel's inner planes held. The barriers use this stack's line-up, HSE06 edges for the channel, and dielectric-dependent PBE0 edges for the vibrating glass. The channel is two mirrored halves, whose backs are capped with hydrogen and face each other across a gap.", "check_against_measurements": {"summary": "Barriers for holes were compared with 18 photoemission values from three groups, mostly of simple oxides on GaN. A change of insulator within one group's values was 0.63 eV off, against 1.03 eV for predicting no change, but among the metal oxides alone it was hardly better than predicting no change. Barriers for electrons failed the same check (1.6 eV off, no better than no change), and oxynitrides, the interface's own dipole and the other properties are unchecked.", "properties": {"barrier for holes": {"bar": "missed, with an error in a change of 0.63 eV, where 0.5 was allowed and predicting no change gives 1.03", "least_change_taken_as_resolved": "0.65 eV"}}, "failed": {"barrier for electrons": "an error in a change of 1.63 eV, against a bar of 0.50 and 1.60 for predicting no change"}}, "known_limit": "Against 12 measured cases on GaN and SiC, ten of this method's conduction edges were within about 0.8 eV, as often high as low. MgO's was about 3 eV too low, and that of an oxide of Al and Ti 1.5 eV too high. So a change in the barrier for electrons between insulators was no better than predicting none.", "caveats": ["By our own rule, a cell is partly crystallised if its cations' strongest Bragg peak is over half a perfect crystal's. Glassy ones have 0.15 to 0.4 of it, and some lie between.", "The hybrid's gaps of these glasses can miss those of real films by about 2 eV either way. Silica's is 9.9 eV against a measured 8.9 (Afanas'ev and Stesmans, 2000), and MgO's barriers on GaN are 2.3 eV for holes and 0.1 for electrons, against a measured 1.2 and 2.8 (Supardan and colleagues, 2019)."], "against_photoemission": "This very pair wasn't compared. In the check's Al₂Hf₂O₇ on 4H-SiC, the insulator's conduction edge over the channel's valence edge is 0.24 eV below one group's measured value, and the barrier for holes is 1.01 eV above one group's measured value. In the check's HfO₂ on 4H-SiC, the insulator's conduction edge over the channel's valence edge is 0.23 eV above one group's measured value, and the barrier for holes is 0.57 eV above one group's measured value. In the check's SiO₂ on 4H-SiC, the insulator's conduction edge over the channel's valence edge is 0.13 eV above one group's measured value, and the barrier for holes is 0.88 eV above one group's measured value. Nitrogen moves the valence edge, and this design may miss by another amount.", "quench_ps": 13.8, "partly_crystallised": false, "strongest_bragg_peak_of_the_cations": 0.24, "barriers_ev": {"electrons": 1.819, "holes": 0.836}, "r2scan_gap_at_one_k_point_ev": 1.568, "largest_force_left_ev_angstrom": 0.055, "structure_from_learned_potential": {"lattice_angstrom": [[9.228, 5.328, 0.0], [-9.228, 5.328, 0.0], [0.0, 0.0, 46.636]], "sites_fractional": [["Si", 0.9993, 0.4999, 0.5874], ["Si", 0.1728, 0.8377, 0.5874], ["Si", 0.0001, 0.9972, 0.5874], ["Si", 0.1719, 0.3344, 0.5874], ["Si", 0.3359, 0.668, 0.588], ["Si", 0.3384, 0.1673, 0.5855], ["Si", 0.5012, 0.5026, 0.5878], ["Si", 0.6685, 0.8346, 0.5878], ["Si", 0.5043, 0.003, 0.5865], ["Si", 0.6723, 0.3386, 0.5871], ["Si", 0.8374, 0.6673, 0.5882], ["Si", 0.8359, 0.1656, 0.5863], ["C", 0.1683, 0.6677, 0.5752], ["C", 0.3381, 0.0016, 0.5729], ["C", 0.1689, 0.1655, 0.5744], ["C", 0.3351, 0.5015, 0.5739], ["C", 0.5025, 0.8356, 0.5743], ["C", 0.5032, 0.3363, 0.5743], ["C", 0.6692, 0.6682, 0.5749], ["C", 0.8349, 0.9988, 0.5736], ["C", 0.6698, 0.1693, 0.5743], ["C", 0.8357, 0.502, 0.5729], ["C", 0.0038, 0.834, 0.5744], ["C", 0.0037, 0.3341, 0.5746], ["Si", 0.1667, 0.6668, 0.534], ["Si", 0.334, 0.0, 0.5329], ["Si", 0.1667, 0.1663, 0.5335], ["Si", 0.3335, 0.5003, 0.5336], ["Si", 0.5004, 0.8337, 0.5336], ["Si", 0.5008, 0.3343, 0.5335], ["Si", 0.667, 0.6669, 0.534], ["Si", 0.8333, 0.9993, 0.5334], ["Si", 0.667, 0.1671, 0.5334], ["Si", 0.8336, 0.5006, 0.5332], ["Si", 0.0004, 0.8332, 0.5337], ["Si", 0.0008, 0.3337, 0.5337], ["C", 0.1667, 0.5, 0.5202], ["C", 0.3333, 0.8333, 0.5202], ["C", 0.1667, 1.0, 0.5202], ["C", 0.3333, 0.3333, 0.5202], ["C", 0.5, 0.6667, 0.5202], ["C", 0.5, 0.1667, 0.5202], ["C", 0.6667, 0.5, 0.5202], ["C", 0.8333, 0.8333, 0.5202], ["C", 0.6667, 1.0, 0.5202], ["C", 0.8333, 0.3333, 0.5202], ["C", 0.0, 0.6667, 0.5202], ["C", 0.0, 0.1667, 0.5202], ["Si", 0.1667, 0.5, 0.4796], ["Si", 0.3333, 0.8333, 0.4796], ["Si", 0.1667, 1.0, 0.4796], ["Si", 0.3333, 0.3333, 0.4796], ["Si", 0.5, 0.6667, 0.4796], ["Si", 0.5, 0.1667, 0.4796], ["Si", 0.6667, 0.5, 0.4796], ["Si", 0.8333, 0.8333, 0.4796], ["Si", 0.6667, 1.0, 0.4796], ["Si", 0.8333, 0.3333, 0.4796], ["Si", 0.0, 0.6667, 0.4796], ["Si", 0.0, 0.1667, 0.4796], ["C", 0.1667, 0.6667, 0.4661], ["C", 0.3333, 0.0, 0.4661], ["C", 0.1667, 0.1667, 0.4661], ["C", 0.3333, 0.5, 0.4661], ["C", 0.5, 0.8333, 0.4661], ["C", 0.5, 0.3333, 0.4661], ["C", 0.6667, 0.6667, 0.4661], ["C", 0.8333, 0.0, 0.4661], ["C", 0.6667, 0.1667, 0.4661], ["C", 0.8333, 0.5, 0.4661], ["C", 0.0, 0.8333, 0.4661], ["C", 0.0, 0.3333, 0.4661], ["Si", 0.1667, 0.6667, 0.4256], ["Si", 0.3333, 0.0, 0.4256], ["Si", 0.1667, 0.1667, 0.4256], ["Si", 0.3333, 0.5, 0.4256], ["Si", 0.5, 0.8333, 0.4256], ["Si", 0.5, 0.3333, 0.4256], ["Si", 0.6667, 0.6667, 0.4256], ["Si", 0.8333, 0.0, 0.4256], ["Si", 0.6667, 0.1667, 0.4256], ["Si", 0.8333, 0.5, 0.4256], ["Si", 0.0, 0.8333, 0.4256], ["Si", 0.0, 0.3333, 0.4256], ["C", 1.0, 0.5, 0.4123], ["C", 0.1667, 0.8333, 0.4123], ["C", 0.0, 0.0, 0.4123], ["C", 0.1667, 0.3333, 0.4123], ["C", 0.3333, 0.6667, 0.4123], ["C", 0.3333, 0.1667, 0.4123], ["C", 0.5, 0.5, 0.4123], ["C", 0.6667, 0.8333, 0.4123], ["C", 0.5, 1.0, 0.4123], ["C", 0.6667, 0.3333, 0.4123], ["C", 0.8333, 0.6667, 0.4123], ["C", 0.8333, 0.1667, 0.4123], ["Si", 1.0, 0.5, 0.3717], ["Si", 0.1667, 0.8333, 0.3717], ["Si", 0.0, 0.0, 0.3717], ["Si", 0.1667, 0.3333, 0.3717], ["Si", 0.3333, 0.6667, 0.3717], ["Si", 0.3333, 0.1667, 0.3717], ["Si", 0.5, 0.5, 0.3717], ["Si", 0.6667, 0.8333, 0.3717], ["Si", 0.5, 1.0, 0.3717], ["Si", 0.6667, 0.3333, 0.3717], ["Si", 0.8333, 0.6667, 0.3717], ["Si", 0.8333, 0.1667, 0.3717], ["C", 0.1667, 0.6667, 0.3581], ["C", 0.3333, 0.0, 0.3581], ["C", 0.1667, 0.1667, 0.3581], ["C", 0.3333, 0.5, 0.3581], ["C", 0.5, 0.8333, 0.3581], ["C", 0.5, 0.3333, 0.3581], ["C", 0.6667, 0.6667, 0.3581], ["C", 0.8333, 0.0, 0.3581], ["C", 0.6667, 0.1667, 0.3581], ["C", 0.8333, 0.5, 0.3581], ["C", 0.0, 0.8333, 0.3581], ["C", 0.0, 0.3333, 0.3581], ["H", 0.1667, 0.6667, 0.3352], ["H", 0.3333, 0.0, 0.3352], ["H", 0.1667, 0.1667, 0.3352], ["H", 0.3333, 0.5, 0.3352], ["H", 0.5, 0.8333, 0.3352], ["H", 0.5, 0.3333, 0.3352], ["H", 0.6667, 0.6667, 0.3352], ["H", 0.8333, 0.0, 0.3352], ["H", 0.6667, 0.1667, 0.3352], ["H", 0.8333, 0.5, 0.3352], ["H", 0.0, 0.8333, 0.3352], ["H", 0.0, 0.3333, 0.3352], ["Si", 0.0015, 0.5048, 0.0044], ["Si", 0.169, 0.8371, 0.9991], ["Si", 0.9992, 0.0065, 0.0017], ["Si", 0.1627, 0.3372, 0.9984], ["Si", 0.3315, 0.6715, 0.9981], ["Si", 0.3245, 0.1697, 0.9941], ["Si", 0.4984, 0.5014, 0.0063], ["Si", 0.6672, 0.8374, 0.9971], ["Si", 0.4992, 0.006, 0.9983], ["Si", 0.6698, 0.3353, 0.0026], ["Si", 0.8326, 0.6663, 0.9993], ["Si", 0.8309, 0.1637, 0.9991], ["C", 0.1689, 0.6708, 0.0146], ["C", 0.3331, 0.0071, 0.0119], ["C", 0.1674, 0.1726, 0.013], ["C", 0.3323, 0.5038, 0.0125], ["C", 0.499, 0.8365, 0.0116], ["C", 0.4979, 0.3325, 0.0116], ["C", 0.6666, 0.6686, 0.0123], ["C", 0.8307, 0.0011, 0.0144], ["C", 0.6667, 0.1672, 0.0133], ["C", 0.8327, 0.5037, 0.0154], ["C", 0.9984, 0.8347, 0.012], ["C", 0.9957, 0.3328, 0.0136], ["Si", 0.1682, 0.6684, 0.0544], ["Si", 0.3331, 0.0017, 0.0528], ["Si", 0.1673, 0.1676, 0.0534], ["Si", 0.3327, 0.5009, 0.0542], ["Si", 0.4997, 0.8344, 0.0528], ["Si", 0.4986, 0.3317, 0.054], ["Si", 0.6674, 0.668, 0.0541], ["Si", 0.8325, 0.0006, 0.0541], ["Si", 0.6669, 0.1659, 0.054], ["Si", 0.8333, 0.5009, 0.0551], ["Si", 0.9999, 0.8334, 0.0535], ["Si", 0.9988, 0.3318, 0.0541], ["C", 0.1667, 0.5, 0.0674], ["C", 0.3333, 0.8333, 0.0674], ["C", 0.1667, 1.0, 0.0674], ["C", 0.3333, 0.3333, 0.0674], ["C", 0.5, 0.6667, 0.0674], ["C", 0.5, 0.1667, 0.0674], ["C", 0.6667, 0.5, 0.0674], ["C", 0.8333, 0.8333, 0.0674], ["C", 0.6667, 1.0, 0.0674], ["C", 0.8333, 0.3333, 0.0674], ["C", 0.0, 0.6667, 0.0674], ["C", 0.0, 0.1667, 0.0674], ["Si", 0.1667, 0.5, 0.108], ["Si", 0.3333, 0.8333, 0.108], ["Si", 0.1667, 1.0, 0.108], ["Si", 0.3333, 0.3333, 0.108], ["Si", 0.5, 0.6667, 0.108], ["Si", 0.5, 0.1667, 0.108], ["Si", 0.6667, 0.5, 0.108], ["Si", 0.8333, 0.8333, 0.108], ["Si", 0.6667, 1.0, 0.108], ["Si", 0.8333, 0.3333, 0.108], ["Si", 0.0, 0.6667, 0.108], ["Si", 0.0, 0.1667, 0.108], ["C", 0.1667, 0.6667, 0.1215], ["C", 0.3333, 0.0, 0.1215], ["C", 0.1667, 0.1667, 0.1215], ["C", 0.3333, 0.5, 0.1215], ["C", 0.5, 0.8333, 0.1215], ["C", 0.5, 0.3333, 0.1215], ["C", 0.6667, 0.6667, 0.1215], ["C", 0.8333, 0.0, 0.1215], ["C", 0.6667, 0.1667, 0.1215], ["C", 0.8333, 0.5, 0.1215], ["C", 0.0, 0.8333, 0.1215], ["C", 0.0, 0.3333, 0.1215], ["Si", 0.1667, 0.6667, 0.162], ["Si", 0.3333, 0.0, 0.162], ["Si", 0.1667, 0.1667, 0.162], ["Si", 0.3333, 0.5, 0.162], ["Si", 0.5, 0.8333, 0.162], ["Si", 0.5, 0.3333, 0.162], ["Si", 0.6667, 0.6667, 0.162], ["Si", 0.8333, 0.0, 0.162], ["Si", 0.6667, 0.1667, 0.162], ["Si", 0.8333, 0.5, 0.162], ["Si", 0.0, 0.8333, 0.162], ["Si", 0.0, 0.3333, 0.162], ["C", 1.0, 0.5, 0.1753], ["C", 0.1667, 0.8333, 0.1753], ["C", 0.0, 0.0, 0.1753], ["C", 0.1667, 0.3333, 0.1753], ["C", 0.3333, 0.6667, 0.1753], ["C", 0.3333, 0.1667, 0.1753], ["C", 0.5, 0.5, 0.1753], ["C", 0.6667, 0.8333, 0.1753], ["C", 0.5, 1.0, 0.1753], ["C", 0.6667, 0.3333, 0.1753], ["C", 0.8333, 0.6667, 0.1753], ["C", 0.8333, 0.1667, 0.1753], ["Si", 1.0, 0.5, 0.216], ["Si", 0.1667, 0.8333, 0.216], ["Si", 0.0, 0.0, 0.216], ["Si", 0.1667, 0.3333, 0.216], ["Si", 0.3333, 0.6667, 0.216], ["Si", 0.3333, 0.1667, 0.216], ["Si", 0.5, 0.5, 0.216], ["Si", 0.6667, 0.8333, 0.216], ["Si", 0.5, 1.0, 0.216], ["Si", 0.6667, 0.3333, 0.216], ["Si", 0.8333, 0.6667, 0.216], ["Si", 0.8333, 0.1667, 0.216], ["C", 0.1667, 0.6667, 0.2295], ["C", 0.3333, 0.0, 0.2295], ["C", 0.1667, 0.1667, 0.2295], ["C", 0.3333, 0.5, 0.2295], ["C", 0.5, 0.8333, 0.2295], ["C", 0.5, 0.3333, 0.2295], ["C", 0.6667, 0.6667, 0.2295], ["C", 0.8333, 0.0, 0.2295], ["C", 0.6667, 0.1667, 0.2295], ["C", 0.8333, 0.5, 0.2295], ["C", 0.0, 0.8333, 0.2295], ["C", 0.0, 0.3333, 0.2295], ["H", 0.1667, 0.6667, 0.2524], ["H", 0.3333, 0.0, 0.2524], ["H", 0.1667, 0.1667, 0.2524], ["H", 0.3333, 0.5, 0.2524], ["H", 0.5, 0.8333, 0.2524], ["H", 0.5, 0.3333, 0.2524], ["H", 0.6667, 0.6667, 0.2524], ["H", 0.8333, 0.0, 0.2524], ["H", 0.6667, 0.1667, 0.2524], ["H", 0.8333, 0.5, 0.2524], ["H", 0.0, 0.8333, 0.2524], ["H", 0.0, 0.3333, 0.2524], ["O", 0.1647, 0.5154, 0.8055], ["O", 0.7259, 0.7963, 0.7722], ["O", 0.8413, 0.9838, 0.6669], ["Si", 0.1367, 0.3407, 0.81], ["Hf", 0.4806, 0.407, 0.8252], ["Si", 0.3638, 0.1759, 0.9237], ["O", 0.8956, 0.6213, 0.7327], ["N", 0.6672, 0.6808, 0.6747], ["Si", 0.545, 0.5339, 0.6924], ["O", 0.9754, 0.493, 0.6222], ["N", 0.461, 0.2186, 0.8229], ["O", 0.5379, 0.2534, 0.9197], ["Hf", 0.8624, 0.3628, 0.6982], ["Hf", 0.4947, 0.8625, 0.8225], ["N", 0.104, 0.6547, 0.7638], ["O", 0.3123, 0.6681, 0.9633], ["N", 0.1832, 0.1632, 0.6695], ["Si", 0.3626, 0.0913, 0.8001], ["O", 0.1827, 0.3107, 0.7796], ["N", 0.3079, 0.187, 0.9584], ["O", 0.2201, 0.684, 0.9131], ["O", 0.8732, 0.3746, 0.7415], ["O", 0.1474, 0.2578, 0.7229], ["N", 0.6878, 0.8415, 0.9618], ["Hf", 0.0205, 0.1668, 0.649], ["O", 0.9137, 0.2431, 0.6717], ["O", 0.8581, 0.4277, 0.924], ["Hf", 0.129, 0.2034, 0.9337], ["Hf", 0.706, 0.0586, 0.657], ["Hf", 0.4678, 0.982, 0.7062], ["O", 0.6903, 0.3574, 0.6222], ["O", 0.9892, 0.9899, 0.6227], ["O", 0.278, 0.8165, 0.7158], ["Si", 0.8344, 0.9823, 0.9496], ["N", 0.1536, 0.3582, 0.9632], ["O", 0.8208, 0.1409, 0.9627], ["Si", 0.1521, 0.5986, 0.8385], ["Si", 0.8363, 0.5009, 0.6364], ["Hf", 0.0965, 0.7958, 0.7305], ["N", 0.4879, 0.5324, 0.8642], ["O", 0.7007, 0.3479, 0.9674], ["O", 0.9916, 0.0264, 0.9669], ["Si", 0.8363, 0.9265, 0.8871], ["O", 0.2906, 0.5613, 0.7483], ["Hf", 0.1326, 0.5087, 0.9371], ["N", 0.7055, 0.56, 0.8333], ["O", 0.5562, 0.1113, 0.7415], ["O", 0.6734, 0.0149, 0.7914], ["O", 0.8271, 0.6323, 0.9639], ["O", 0.7969, 0.7578, 0.8792], ["N", 0.8968, 0.7556, 0.8062], ["O", 0.5278, 0.8755, 0.6743], ["O", 0.5227, 0.5529, 0.7259], ["Si", 0.1937, 0.0254, 0.6851], ["O", 0.0003, 0.5974, 0.8358], ["O", 0.2497, 0.3356, 0.8332], ["O", 0.0389, 0.8627, 0.6825], ["Si", 0.6346, 0.02, 0.8843], ["O", 0.6627, 0.8341, 0.6233], ["N", 0.3747, 0.5064, 0.6768], ["O", 0.1601, 0.4927, 0.8605], ["O", 0.3988, 0.7226, 0.787], ["Si", 0.8409, 0.4948, 0.9531], ["Si", 0.5619, 0.0075, 0.7658], ["O", 0.9105, 0.0239, 0.8581], ["Hf", 0.4969, 0.6958, 0.6518], ["Si", 0.7102, 0.7065, 0.8026], ["Si", 0.6611, 0.6642, 0.8571], ["Hf", 0.8607, 0.8067, 0.6568], ["O", 0.3547, 0.1595, 0.6216], ["O", 0.3375, 0.1601, 0.7705], ["O", 0.5182, 0.9882, 0.9096], ["O", 0.1787, 0.8331, 0.9649], ["O", 0.4871, 0.4986, 0.623], ["Si", 0.2316, 0.6197, 0.7749], ["Si", 0.9204, 0.526, 0.7581], ["O", 0.5259, 0.3795, 0.6814], ["O", 0.6599, 0.1596, 0.6869], ["O", 0.8328, 0.1533, 0.6211], ["O", 0.5078, 0.0248, 0.9631], ["Hf", 0.1624, 0.1442, 0.755], ["O", 0.1961, 0.9618, 0.8103], ["N", 0.8459, 0.6585, 0.6247], ["O", 0.5415, 0.8774, 0.7425], ["O", 0.2832, 0.0034, 0.916], ["O", 0.0622, 0.9134, 0.7607], ["O", 0.1248, 0.3677, 0.9088], ["O", 0.7612, 0.1755, 0.8954], ["O", 0.077, 0.4881, 0.6983], ["Hf", 0.8458, 0.0409, 0.8202], ["O", 0.5483, 0.5584, 0.7903], ["O", 0.9681, 0.2529, 0.818], ["N", 0.2849, 0.2496, 0.903], ["O", 0.3495, 0.6735, 0.6225], ["O", 0.2071, 0.8716, 0.6222], ["Hf", 0.6716, 0.1913, 0.9314], ["O", 0.6039, 0.0214, 0.8501], ["Si", 0.8666, 0.5919, 0.8181], ["Hf", 0.2267, 0.4545, 0.7109], ["Hf", 0.3715, 0.33, 0.6528], ["O", 0.8362, 0.4914, 0.7891], ["O", 0.4991, 0.0149, 0.6233], ["Hf", 0.3273, 0.8658, 0.9342], ["O", 0.1777, 0.321, 0.6227], ["O", 0.4319, 0.9818, 0.79], ["O", 0.8344, 0.4881, 0.6705], ["O", 0.9916, 0.5163, 0.9688], ["O", 0.0012, 0.0391, 0.7957], ["O", 0.2956, 0.7557, 0.8375], ["O", 0.208, 0.0344, 0.7196], ["Hf", 0.277, 0.401, 0.8766], ["Hf", 0.5293, 0.6847, 0.7568], ["N", 0.658, 0.7896, 0.8289], ["Si", 0.3492, 0.0088, 0.6369], ["Si", 0.04, 0.9069, 0.7957], ["N", 0.3458, 0.0252, 0.6721], ["O", 0.6669, 0.8883, 0.8876], ["N", 0.9173, 0.0197, 0.9172]]}, "structure_after_r2scan": {"lattice_angstrom": [[9.228, 5.328, 0.0], [-9.228, 5.328, 0.0], [0.0, 0.0, 46.636]], "sites_fractional": [["Si", 0.999, 0.499, 0.5876], ["Si", 0.1717, 0.8363, 0.5874], ["Si", 0.9992, 0.9962, 0.5876], ["Si", 0.1708, 0.333, 0.5878], ["Si", 0.3349, 0.6667, 0.5883], ["Si", 0.3378, 0.1658, 0.5856], ["Si", 0.4999, 0.5007, 0.5881], ["Si", 0.6678, 0.8324, 0.5881], ["Si", 0.5037, 0.0017, 0.5867], ["Si", 0.6718, 0.3373, 0.5873], ["Si", 0.8367, 0.6657, 0.5883], ["Si", 0.8345, 0.1642, 0.5868], ["C", 0.1678, 0.6667, 0.5752], ["C", 0.3376, 0.0005, 0.5729], ["C", 0.1685, 0.1646, 0.5746], ["C", 0.3341, 0.5002, 0.5742], ["C", 0.502, 0.8345, 0.5746], ["C", 0.5027, 0.3349, 0.5744], ["C", 0.6684, 0.6664, 0.5749], ["C", 0.834, 0.9979, 0.5738], ["C", 0.669, 0.1682, 0.5744], ["C", 0.8354, 0.5007, 0.5729], ["C", 0.0031, 0.8331, 0.5745], ["C", 0.0028, 0.3328, 0.5749], ["Si", 0.1665, 0.6665, 0.5341], ["Si", 0.334, 0.9998, 0.533], ["Si", 0.1667, 0.1661, 0.5337], ["Si", 0.3332, 0.5, 0.5338], ["Si", 0.5004, 0.8335, 0.5338], ["Si", 0.5008, 0.3341, 0.5336], ["Si", 0.6669, 0.6665, 0.5341], ["Si", 0.8331, 0.9991, 0.5336], ["Si", 0.667, 0.1669, 0.5336], ["Si", 0.8336, 0.5003, 0.5333], ["Si", 0.0003, 0.833, 0.5339], ["Si", 0.0007, 0.3334, 0.5339], ["C", 0.1667, 0.5, 0.5202], ["C", 0.3333, 0.8333, 0.5202], ["C", 0.1667, 1.0, 0.5202], ["C", 0.3333, 0.3333, 0.5202], ["C", 0.5, 0.6667, 0.5202], ["C", 0.5, 0.1667, 0.5202], ["C", 0.6667, 0.5, 0.5202], ["C", 0.8333, 0.8333, 0.5202], ["C", 0.6667, 1.0, 0.5202], ["C", 0.8333, 0.3333, 0.5202], ["C", 0.0, 0.6667, 0.5202], ["C", 0.0, 0.1667, 0.5202], ["Si", 0.1667, 0.5, 0.4796], ["Si", 0.3333, 0.8333, 0.4796], ["Si", 0.1667, 1.0, 0.4796], ["Si", 0.3333, 0.3333, 0.4796], ["Si", 0.5, 0.6667, 0.4796], ["Si", 0.5, 0.1667, 0.4796], ["Si", 0.6667, 0.5, 0.4796], ["Si", 0.8333, 0.8333, 0.4796], ["Si", 0.6667, 1.0, 0.4796], ["Si", 0.8333, 0.3333, 0.4796], ["Si", 0.0, 0.6667, 0.4796], ["Si", 0.0, 0.1667, 0.4796], ["C", 0.1667, 0.6667, 0.4661], ["C", 0.3333, 0.0, 0.4661], ["C", 0.1667, 0.1667, 0.4661], ["C", 0.3333, 0.5, 0.4661], ["C", 0.5, 0.8333, 0.4661], ["C", 0.5, 0.3333, 0.4661], ["C", 0.6667, 0.6667, 0.4661], ["C", 0.8333, 0.0, 0.4661], ["C", 0.6667, 0.1667, 0.4661], ["C", 0.8333, 0.5, 0.4661], ["C", 0.0, 0.8333, 0.4661], ["C", 0.0, 0.3333, 0.4661], ["Si", 0.1667, 0.6667, 0.4256], ["Si", 0.3333, 0.0, 0.4256], ["Si", 0.1667, 0.1667, 0.4256], ["Si", 0.3333, 0.5, 0.4256], ["Si", 0.5, 0.8333, 0.4256], ["Si", 0.5, 0.3333, 0.4256], ["Si", 0.6667, 0.6667, 0.4256], ["Si", 0.8333, 0.0, 0.4256], ["Si", 0.6667, 0.1667, 0.4256], ["Si", 0.8333, 0.5, 0.4256], ["Si", 0.0, 0.8333, 0.4256], ["Si", 0.0, 0.3333, 0.4256], ["C", 1.0, 0.5, 0.4123], ["C", 0.1667, 0.8333, 0.4123], ["C", 0.0, 0.0, 0.4123], ["C", 0.1667, 0.3333, 0.4123], ["C", 0.3333, 0.6667, 0.4123], ["C", 0.3333, 0.1667, 0.4123], ["C", 0.5, 0.5, 0.4123], ["C", 0.6667, 0.8333, 0.4123], ["C", 0.5, 1.0, 0.4123], ["C", 0.6667, 0.3333, 0.4123], ["C", 0.8333, 0.6667, 0.4123], ["C", 0.8333, 0.1667, 0.4123], ["Si", 1.0, 0.5, 0.3717], ["Si", 0.1667, 0.8333, 0.3717], ["Si", 0.0, 0.0, 0.3717], ["Si", 0.1667, 0.3333, 0.3717], ["Si", 0.3333, 0.6667, 0.3717], ["Si", 0.3333, 0.1667, 0.3717], ["Si", 0.5, 0.5, 0.3717], ["Si", 0.6667, 0.8333, 0.3717], ["Si", 0.5, 1.0, 0.3717], ["Si", 0.6667, 0.3333, 0.3717], ["Si", 0.8333, 0.6667, 0.3717], ["Si", 0.8333, 0.1667, 0.3717], ["C", 0.1667, 0.6667, 0.3581], ["C", 0.3333, 0.0, 0.3581], ["C", 0.1667, 0.1667, 0.3581], ["C", 0.3333, 0.5, 0.3581], ["C", 0.5, 0.8333, 0.3581], ["C", 0.5, 0.3333, 0.3581], ["C", 0.6667, 0.6667, 0.3581], ["C", 0.8333, 0.0, 0.3581], ["C", 0.6667, 0.1667, 0.3581], ["C", 0.8333, 0.5, 0.3581], ["C", 0.0, 0.8333, 0.3581], ["C", 0.0, 0.3333, 0.3581], ["H", 0.1667, 0.6667, 0.3352], ["H", 0.3333, 0.0, 0.3352], ["H", 0.1667, 0.1667, 0.3352], ["H", 0.3333, 0.5, 0.3352], ["H", 0.5, 0.8333, 0.3352], ["H", 0.5, 0.3333, 0.3352], ["H", 0.6667, 0.6667, 0.3352], ["H", 0.8333, 0.0, 0.3352], ["H", 0.6667, 0.1667, 0.3352], ["H", 0.8333, 0.5, 0.3352], ["H", 0.0, 0.8333, 0.3352], ["H", 0.0, 0.3333, 0.3352], ["Si", 0.0003, 0.502, 0.0049], ["Si", 0.166, 0.8332, 0.9995], ["Si", 0.997, 0.0026, 0.0015], ["Si", 0.1603, 0.3339, 0.9982], ["Si", 0.3286, 0.668, 0.9983], ["Si", 0.322, 0.1649, 0.9946], ["Si", 0.4969, 0.4987, 0.0059], ["Si", 0.6647, 0.8328, 0.9977], ["Si", 0.4961, 0.0016, 0.9991], ["Si", 0.669, 0.3321, 0.0024], ["Si", 0.8307, 0.6624, 0.9994], ["Si", 0.8288, 0.16, 0.9993], ["C", 0.1669, 0.6681, 0.015], ["C", 0.3306, 0.0032, 0.0124], ["C", 0.1648, 0.169, 0.013], ["C", 0.3307, 0.5006, 0.0125], ["C", 0.4973, 0.8332, 0.0119], ["C", 0.497, 0.3298, 0.0114], ["C", 0.6651, 0.6652, 0.0127], ["C", 0.8292, 0.9979, 0.0144], ["C", 0.6649, 0.1642, 0.0135], ["C", 0.8309, 0.5003, 0.0156], ["C", 0.9962, 0.8319, 0.0122], ["C", 0.994, 0.33, 0.0138], ["Si", 0.168, 0.6681, 0.0545], ["Si", 0.3324, 0.0008, 0.0529], ["Si", 0.1666, 0.1669, 0.0532], ["Si", 0.3325, 0.5003, 0.054], ["Si", 0.4992, 0.8335, 0.0529], ["Si", 0.4986, 0.3315, 0.0539], ["Si", 0.6669, 0.6671, 0.0541], ["Si", 0.8322, 0.0002, 0.054], ["Si", 0.6668, 0.1656, 0.0539], ["Si", 0.833, 0.5004, 0.0551], ["Si", 0.9994, 0.8328, 0.0534], ["Si", 0.9983, 0.331, 0.054], ["C", 0.1667, 0.5, 0.0674], ["C", 0.3333, 0.8333, 0.0674], ["C", 0.1667, 1.0, 0.0674], ["C", 0.3333, 0.3333, 0.0674], ["C", 0.5, 0.6667, 0.0674], ["C", 0.5, 0.1667, 0.0674], ["C", 0.6667, 0.5, 0.0674], ["C", 0.8333, 0.8333, 0.0674], ["C", 0.6667, 1.0, 0.0674], ["C", 0.8333, 0.3333, 0.0674], ["C", 0.0, 0.6667, 0.0674], ["C", 0.0, 0.1667, 0.0674], ["Si", 0.1667, 0.5, 0.108], ["Si", 0.3333, 0.8333, 0.108], ["Si", 0.1667, 1.0, 0.108], ["Si", 0.3333, 0.3333, 0.108], ["Si", 0.5, 0.6667, 0.108], ["Si", 0.5, 0.1667, 0.108], ["Si", 0.6667, 0.5, 0.108], ["Si", 0.8333, 0.8333, 0.108], ["Si", 0.6667, 1.0, 0.108], ["Si", 0.8333, 0.3333, 0.108], ["Si", 0.0, 0.6667, 0.108], ["Si", 0.0, 0.1667, 0.108], ["C", 0.1667, 0.6667, 0.1215], ["C", 0.3333, 0.0, 0.1215], ["C", 0.1667, 0.1667, 0.1215], ["C", 0.3333, 0.5, 0.1215], ["C", 0.5, 0.8333, 0.1215], ["C", 0.5, 0.3333, 0.1215], ["C", 0.6667, 0.6667, 0.1215], ["C", 0.8333, 0.0, 0.1215], ["C", 0.6667, 0.1667, 0.1215], ["C", 0.8333, 0.5, 0.1215], ["C", 0.0, 0.8333, 0.1215], ["C", 0.0, 0.3333, 0.1215], ["Si", 0.1667, 0.6667, 0.162], ["Si", 0.3333, 0.0, 0.162], ["Si", 0.1667, 0.1667, 0.162], ["Si", 0.3333, 0.5, 0.162], ["Si", 0.5, 0.8333, 0.162], ["Si", 0.5, 0.3333, 0.162], ["Si", 0.6667, 0.6667, 0.162], ["Si", 0.8333, 0.0, 0.162], ["Si", 0.6667, 0.1667, 0.162], ["Si", 0.8333, 0.5, 0.162], ["Si", 0.0, 0.8333, 0.162], ["Si", 0.0, 0.3333, 0.162], ["C", 1.0, 0.5, 0.1753], ["C", 0.1667, 0.8333, 0.1753], ["C", 0.0, 0.0, 0.1753], ["C", 0.1667, 0.3333, 0.1753], ["C", 0.3333, 0.6667, 0.1753], ["C", 0.3333, 0.1667, 0.1753], ["C", 0.5, 0.5, 0.1753], ["C", 0.6667, 0.8333, 0.1753], ["C", 0.5, 1.0, 0.1753], ["C", 0.6667, 0.3333, 0.1753], ["C", 0.8333, 0.6667, 0.1753], ["C", 0.8333, 0.1667, 0.1753], ["Si", 1.0, 0.5, 0.216], ["Si", 0.1667, 0.8333, 0.216], ["Si", 0.0, 0.0, 0.216], ["Si", 0.1667, 0.3333, 0.216], ["Si", 0.3333, 0.6667, 0.216], ["Si", 0.3333, 0.1667, 0.216], ["Si", 0.5, 0.5, 0.216], ["Si", 0.6667, 0.8333, 0.216], ["Si", 0.5, 1.0, 0.216], ["Si", 0.6667, 0.3333, 0.216], ["Si", 0.8333, 0.6667, 0.216], ["Si", 0.8333, 0.1667, 0.216], ["C", 0.1667, 0.6667, 0.2295], ["C", 0.3333, 0.0, 0.2295], ["C", 0.1667, 0.1667, 0.2295], ["C", 0.3333, 0.5, 0.2295], ["C", 0.5, 0.8333, 0.2295], ["C", 0.5, 0.3333, 0.2295], ["C", 0.6667, 0.6667, 0.2295], ["C", 0.8333, 0.0, 0.2295], ["C", 0.6667, 0.1667, 0.2295], ["C", 0.8333, 0.5, 0.2295], ["C", 0.0, 0.8333, 0.2295], ["C", 0.0, 0.3333, 0.2295], ["H", 0.1667, 0.6667, 0.2524], ["H", 0.3333, 0.0, 0.2524], ["H", 0.1667, 0.1667, 0.2524], ["H", 0.3333, 0.5, 0.2524], ["H", 0.5, 0.8333, 0.2524], ["H", 0.5, 0.3333, 0.2524], ["H", 0.6667, 0.6667, 0.2524], ["H", 0.8333, 0.0, 0.2524], ["H", 0.6667, 0.1667, 0.2524], ["H", 0.8333, 0.5, 0.2524], ["H", 0.0, 0.8333, 0.2524], ["H", 0.0, 0.3333, 0.2524], ["O", 0.1498, 0.4905, 0.8052], ["O", 0.7162, 0.7906, 0.7754], ["O", 0.838, 0.9813, 0.6668], ["Si", 0.1229, 0.3159, 0.8093], ["Hf", 0.4649, 0.3866, 0.8243], ["Si", 0.3583, 0.1638, 0.9243], ["O", 0.89, 0.5867, 0.73], ["N", 0.6648, 0.677, 0.6747], ["Si", 0.5424, 0.5294, 0.6923], ["O", 0.9758, 0.4924, 0.6224], ["N", 0.446, 0.1994, 0.8244], ["O", 0.5333, 0.2413, 0.9208], ["Hf", 0.8596, 0.3611, 0.6997], ["Hf", 0.4802, 0.8436, 0.824], ["N", 0.0952, 0.6335, 0.7635], ["O", 0.3068, 0.6636, 0.9637], ["N", 0.1807, 0.1573, 0.6696], ["Si", 0.3505, 0.0715, 0.8013], ["O", 0.1757, 0.2919, 0.7791], ["N", 0.3029, 0.1781, 0.9588], ["O", 0.2148, 0.6714, 0.913], ["O", 0.8685, 0.3479, 0.7431], ["O", 0.1419, 0.2442, 0.7233], ["N", 0.6845, 0.831, 0.9624], ["Hf", 0.0178, 0.1648, 0.6495], ["O", 0.91, 0.2406, 0.6727], ["O", 0.8745, 0.4306, 0.9244], ["Hf", 0.1221, 0.1917, 0.9341], ["Hf", 0.7043, 0.059, 0.6579], ["Hf", 0.4642, 0.9772, 0.7069], ["O", 0.6902, 0.3554, 0.6225], ["O", 0.9869, 0.9885, 0.6228], ["O", 0.2775, 0.8045, 0.7162], ["Si", 0.8275, 0.971, 0.9491], ["N", 0.1463, 0.3498, 0.963], ["O", 0.8141, 0.1318, 0.9627], ["Si", 0.1345, 0.5721, 0.8384], ["Si", 0.8365, 0.4992, 0.6366], ["Hf", 0.0897, 0.7716, 0.7285], ["N", 0.4723, 0.5117, 0.864], ["O", 0.7038, 0.3422, 0.9671], ["O", 0.9861, 0.0193, 0.9665], ["Si", 0.8249, 0.9117, 0.886], ["O", 0.2858, 0.5426, 0.7491], ["Hf", 0.1174, 0.4937, 0.9357], ["N", 0.6916, 0.5449, 0.8327], ["O", 0.5468, 0.0988, 0.7433], ["O", 0.6627, 0.0007, 0.7933], ["O", 0.8238, 0.6247, 0.9641], ["O", 0.7787, 0.7389, 0.88], ["N", 0.8867, 0.7403, 0.8067], ["O", 0.5279, 0.8735, 0.6751], ["O", 0.522, 0.548, 0.726], ["Si", 0.1895, 0.0178, 0.6851], ["O", 0.9841, 0.5735, 0.8355], ["O", 0.2361, 0.3131, 0.8329], ["O", 0.0338, 0.8548, 0.6823], ["Si", 0.6167, 0.0056, 0.8849], ["O", 0.662, 0.8279, 0.6237], ["N", 0.3735, 0.5018, 0.677], ["O", 0.1377, 0.4627, 0.8601], ["O", 0.3875, 0.705, 0.7878], ["Si", 0.8434, 0.4908, 0.9532], ["Si", 0.5538, 0.9944, 0.7673], ["O", 0.9004, 0.9998, 0.8561], ["Hf", 0.4935, 0.6929, 0.652], ["Si", 0.6966, 0.6856, 0.8039], ["Si", 0.6447, 0.646, 0.8575], ["Hf", 0.8561, 0.8033, 0.6565], ["O", 0.3543, 0.1561, 0.6218], ["O", 0.3252, 0.1403, 0.7718], ["O", 0.5159, 0.9691, 0.9133], ["O", 0.1717, 0.8271, 0.9654], ["O", 0.4852, 0.4944, 0.6232], ["Si", 0.2226, 0.5995, 0.7753], ["Si", 0.9138, 0.5024, 0.7581], ["O", 0.5224, 0.3734, 0.6819], ["O", 0.6568, 0.1564, 0.6886], ["O", 0.8301, 0.1511, 0.6217], ["O", 0.5012, 0.0177, 0.9642], ["Hf", 0.1528, 0.1229, 0.7547], ["O", 0.1855, 0.9373, 0.8106], ["N", 0.8444, 0.6557, 0.6248], ["O", 0.5375, 0.8672, 0.744], ["O", 0.2817, 0.992, 0.9168], ["O", 0.0569, 0.8842, 0.7595], ["O", 0.1162, 0.3513, 0.9088], ["O", 0.7437, 0.1634, 0.895], ["O", 0.0754, 0.4805, 0.7002], ["Hf", 0.8386, 0.0069, 0.8168], ["O", 0.5389, 0.5425, 0.7896], ["O", 0.9539, 0.2207, 0.8164], ["N", 0.2784, 0.2362, 0.9036], ["O", 0.3468, 0.6714, 0.6229], ["O", 0.2047, 0.8684, 0.6222], ["Hf", 0.6624, 0.1742, 0.9327], ["O", 0.5527, 0.9945, 0.8532], ["Si", 0.8532, 0.5738, 0.8179], ["Hf", 0.2231, 0.4407, 0.7114], ["Hf", 0.3705, 0.3253, 0.6529], ["O", 0.8246, 0.4779, 0.7882], ["O", 0.4975, 0.0123, 0.6235], ["Hf", 0.3193, 0.8504, 0.9354], ["O", 0.1746, 0.3179, 0.6232], ["O", 0.4224, 0.965, 0.7913], ["O", 0.8356, 0.4857, 0.6706], ["O", 0.992, 0.5142, 0.9697], ["O", 0.0015, 0.0197, 0.7925], ["O", 0.2791, 0.7274, 0.8377], ["O", 0.2063, 0.0209, 0.7196], ["Hf", 0.2636, 0.379, 0.8762], ["Hf", 0.5224, 0.6735, 0.7575], ["N", 0.6437, 0.7706, 0.83], ["Si", 0.3468, 0.0047, 0.6369], ["Si", 0.0341, 0.8827, 0.7942], ["N", 0.342, 0.0176, 0.6722], ["O", 0.6584, 0.8802, 0.8859], ["N", 0.9061, 0.0053, 0.9165]]}, "definitions": "The barrier for holes is the channel's valence edge less the insulator's, and that for electrons is the insulator's conduction edge less the channel's. By our own rule, the glass's valence edge passes over one filled level for every 20 anions, which in oxides usually puts it 0.2 to 0.7 eV under the highest, and with nitrogen can put it further. Its conduction edge passes over up to as many empty levels that are spread over fewer than ten atoms.", "run_times": ["r²SCAN and HSE06 on the channel's crystal (8 atoms): 8 s on 16 vCPUs (Intel Xeon).", "melt, quench and vibrations of the glass with PET-MAD, 6 runs (107 atoms): 2,197 to 2,683 s each on 4 vCPUs (AMD EPYC).", "r²SCAN relaxation of the glass in the DFT code, 6 runs (107 atoms): 166 to 1,080 s each on 16 vCPUs (AMD EPYC, Intel Xeon).", "levels of the glass in the DFT code, once with HSE06 and twice with dielectric-dependent PBE0, 6 runs (107 atoms): 377 to 903 s each on 16 vCPUs (AMD EPYC, Intel Xeon).", "melt and quench of the insulator on the channel with PET-MAD, 10 runs (286 atoms): 690 to 2,000 s each on 16 vCPUs (AMD EPYC, Intel Xeon).", "r²SCAN relaxation of the stack in the DFT code, 10 runs (382 atoms): 276 to 646 s each on 16 vCPUs (AMD EPYC, Intel Xeon)."]}